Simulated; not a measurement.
{"formula": "Sr8Ca2La", "space_group": "C2/m", "property": "orbital make-up of the electronic states", "method": {"name": "r²SCAN, with Löwdin's projections of the states", "program": "our DFT code", "known_error": "In our tests on 61 crystals, our DFT code and VASP agreed within 0.05 eV on a centre and 1 point on a share nine times in ten, but another choice of orbitals often changes a share by 10 to 60% of itself, and typically moves a centre by 0.1 eV, or by 0.3 for an early metal's d and 0.7 for a metal's p."}, "notes": ["Our DFT code projects the states on free atoms' orbitals, made orthogonal by Löwdin's method, and our own script averages over energy, so counts and shares are approximate.", "A shell's centre is the mean energy of the middle 80% of its filled states, over all its element's atoms, and its marks are the means around their 10% and 90% points. Its count includes its share of the bonds, so a formally empty shell has one too.", "Energies are from the Fermi level, and states are counted down to −12 eV, or −17 for La 5d. A shell may have gaps between its marks, so its centre is a mean and needn't be a level. Weight in a distant band can pull a mark far out, and the centre too.", "Densities of states are of both spins, and are converged to about 5%, except beside narrow peaks and in dips. Those at the Fermi level are averaged over about 0.1 eV, so beside a steep edge they take in its tail.", "The rest of the states lies in shells that aren't named, such as most elements' outer s, or in no orbital, as between the atoms. Most metals' empty p shells aren't projected on, so their neighbours' counts and shares take in part of that weight.", "The empty d shells of Sr and Ca are projected on for the shares, and not for the counts.", "The d shells of Sr, Ca and La are wide enough to take in part of the neighbours' states, so their weight in the filled states and at the Fermi level can be too high.", "The f shell of La is empty in the free atom, so its count is mixed in from other states, and its weight in the filled states and at the Fermi level depends much on the projection.", "The remaining notes are on the crystal's structure and ground state.", "r²SCAN can give a metal moments that are too large, or that the real one lacks, and can choose the wrong order."], "caution": "The crystal's structure or ground state is in some doubt; see the notes after the results.", "structure": {"cell": {"a": 21.525, "b": 5.885, "c": 9.449, "beta": 105.33}, "sites": [["Sr", "4i", 0.0932, 0, 0.4488], ["Sr", "4i", 0.1793, 0, 0.9095], ["Sr", "4i", 0.3642, 0, 0.8161], ["Sr", "4i", 0.4547, 0, 0.2639], ["Ca", "4i", 0.2719, 0, 0.3677], ["La", "2a", 0, 0, 0]], "relaxed_in": "r²SCAN", "starting_structure": "a calculated one from the Alexandria database"}, "values": {"filled_shells": {"La 5d": {"electrons_per_atom": 2.9, "centre_eV": -0.61, "lower_mark_eV": -1.4, "upper_mark_eV": -0.1}, "La 4f": {"electrons_per_atom": 0.03, "centre_eV": null}}, "states_at_the_fermi_level_per_eV_per_atom": 0.95, "mean_states_per_eV_per_atom_in_ranges_from_the_fermi_level": {"−1.5 to 0 eV": 0.92, "−0.3 to 0 eV": 1.07, "0 to 0.3 eV": 1.07, "0 to 1.5 eV": 1.99}, "shares_at_the_fermi_level_percent": {"Sr 4d": 54, "La 5d": 12, "Ca 3d": 11, "La 4f": 1, "the rest": 23}, "states_at_the_fermi_level_per_eV_per_atom_of_its_element": {"Sr 4d": 0.7, "Ca 3d": 0.56, "La 5d": 1.25, "La 4f": 0.055}}, "ground_state": {"method": "r²SCAN", "program": "our DFT code", "energy_above_hull_meV_per_atom": 55, "magnetic_order": "antiferromagnetic"}, "notes_on_the_results": {"notes": ["La 4f's centre comes out at −0.40 eV, with marks at −1.2 and 0.0, but it holds too few electrons for those to be given as values.", "Within 1.5 eV of the Fermi level the density of states, per eV and atom and averaged over about 0.1 eV, is highest (4.56) at the upper end of that range. Within 1.5 eV of the Fermi level it is lowest (0.63) at the lower end of that range.", "The remaining notes are on the crystal's structure and ground state.", "In its magnetic order, a distortion strains the crystal by up to 0.4% and shifts atoms by up to 0.01 Å, which is averaged out in the structure that is given."]}, "run_times": {"this_property": ["Our DFT code, r²SCAN single point with density of states, with its SCF unconverged, 2 runs (22 atoms, 4×4×4 k-mesh, 7×7×7 k-mesh for the density of states, spin-polarised): 9.8 to 25 min each on 16 vCPUs (AMD EPYC).", "Our DFT code, r²SCAN single point with density of states, 2 runs (22 atoms, 4×4×4 k-mesh, 7×7×7 k-mesh for the density of states, spin-polarised): 24 to 37 min each on 32 vCPUs.", "Together these used 42 vCPU-hours.", "Of these, the runs added for the analysis of the shells (methods run: r²SCAN) used 16 vCPU-hours.", "Of these, the runs added for the analysis of the Fermi level (methods run: r²SCAN) used 26 vCPU-hours.", "A calculation may also rest on runs that weren't added for it."]}}